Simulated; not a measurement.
{"formula": "C7H8ClNOZn", "space_group": "P2_12_12_1", "property": "electric field gradients and quadrupole couplings", "method": {"name": "r²SCAN+rVV10", "program": "dft", "known_error": "In our tests on 74 crystals, 83 quadrupole couplings of various elements lay typically 10% from the measured ones, and within 25% four times in five, though small ones can be far off."}, "notes": ["The gradients are for atoms at rest. Vzz is the tensor's principal value of largest size. A coupling is the size of eQVzz/h, for the isotope's tabulated quadrupole moment Q (Stone, IAEA, INDC(NDS)-0833, 2021). A site's number counts its element's sites in the structure's order.", "Our tests had no ²H, and no ¹⁴N in a molecule. Where water or a CH₃, NH₃ or NH₄ group turns, a measured coupling is an average, and can be far smaller.", "The remaining notes are on the crystal's structure and ground state.", "The gap in r²SCAN+rVV10 is typically 20 to 30% too narrow, by our tests."], "caution": "Some of these results are doubtful; see the notes after them.", "values": {"sites": {"N": {"Vzz_1e21_V_per_m2": -5.53, "asymmetry": 0.15, "isotope": "14N", "quadrupole_coupling_size_MHz": 2.73, "highest_NQR_line_MHz": 2.15}, "H1": {"Vzz_1e21_V_per_m2": 2.61, "asymmetry": 0.08, "isotope": "2H", "quadrupole_coupling_size_MHz": 0.181, "highest_NQR_line_MHz": 0.139}, "H2": {"Vzz_1e21_V_per_m2": 2.83, "asymmetry": 0.05, "isotope": "2H", "quadrupole_coupling_size_MHz": 0.195, "highest_NQR_line_MHz": 0.149}, "H3": {"Vzz_1e21_V_per_m2": 2.72, "asymmetry": 0.04, "isotope": "2H", "quadrupole_coupling_size_MHz": 0.188, "highest_NQR_line_MHz": 0.143}, "H4": {"Vzz_1e21_V_per_m2": 2.89, "asymmetry": 0.08, "isotope": "2H", "quadrupole_coupling_size_MHz": 0.2, "highest_NQR_line_MHz": 0.154}, "H5": {"Vzz_1e21_V_per_m2": 2.85, "asymmetry": 0.06, "isotope": "2H", "quadrupole_coupling_size_MHz": 0.197, "highest_NQR_line_MHz": 0.151}, "H6": {"Vzz_1e21_V_per_m2": 2.76, "asymmetry": 0.04, "isotope": "2H", "quadrupole_coupling_size_MHz": 0.19, "highest_NQR_line_MHz": 0.145}, "H7": {"Vzz_1e21_V_per_m2": 2.79, "asymmetry": 0.04, "isotope": "2H", "quadrupole_coupling_size_MHz": 0.193, "highest_NQR_line_MHz": 0.147}, "H8": {"Vzz_1e21_V_per_m2": 2.57, "asymmetry": 0.08, "isotope": "2H", "quadrupole_coupling_size_MHz": 0.178, "highest_NQR_line_MHz": 0.137}, "Zn": {"Vzz_1e21_V_per_m2": 5.13, "asymmetry": 0.87, "isotope": "67Zn", "quadrupole_coupling_size_MHz": 15.1, "highest_NQR_line_MHz": 4.09}, "C1": {"Vzz_1e21_V_per_m2": 2.56, "asymmetry": 0.1}, "C2": {"Vzz_1e21_V_per_m2": 3.26, "asymmetry": 0.77}, "C3": {"Vzz_1e21_V_per_m2": 4.02, "asymmetry": 0.03}, "C4": {"Vzz_1e21_V_per_m2": 3.03, "asymmetry": 0.89}, "C5": {"Vzz_1e21_V_per_m2": 2.98, "asymmetry": 0.33}, "C6": {"Vzz_1e21_V_per_m2": 0.86, "asymmetry": 0.55}, "C7": {"Vzz_1e21_V_per_m2": 2.62, "asymmetry": 0.1}, "O": {"Vzz_1e21_V_per_m2": 15.6, "asymmetry": 0.65, "isotope": "17O", "quadrupole_coupling_size_MHz": 9.67, "highest_NQR_line_MHz": 2.71}, "Cl": {"Vzz_1e21_V_per_m2": 12.0, "asymmetry": 0.18, "Vzz_axis": "towards a neighbouring Zn", "isotope": "35Cl", "quadrupole_coupling_size_MHz": 23.7, "highest_NQR_line_MHz": 11.9}}}, "structure": {"cell": {"a": 4.767, "b": 9.188, "c": 18.217}, "sites": [["N", "4a", -0.0134, 0.0781, 0.1071], ["H", "4a", -0.0121, 0.06, 0.5254], ["H", "4a", -0.0225, 0.3458, 0.7752], ["H", "4a", 0.1531, 0.2259, 0.8362], ["H", "4a", 0.0534, 0.6059, 0.7822], ["H", "4a", 0.1446, 0.7352, 0.0587], ["H", "4a", 0.1767, 0.711, 0.256], ["H", "4a", 0.2261, 0.1837, 0.3487], ["H", "4a", 0.2596, 0.0357, 0.4608], ["Zn", "4a", 0.1165, 0.2731, 0.0671], ["C", "4a", 0.0376, 0.8231, 0.0868], ["C", "4a", 0.1075, 0.9667, 0.0715], ["C", "4a", 0.1663, 0.2951, 0.3609], ["C", "4a", 0.2076, 0.5523, 0.3405], ["C", "4a", 0.1785, 0.9966, 0.5138], ["C", "4a", 0.1791, 0.3199, 0.8002], ["C", "4a", 0.2097, 0.5889, 0.8243], ["O", "4a", 0.1195, 0.8478, 0.5113], ["Cl", "4a", 0.2447, 0.5361, 0.6308]], "relaxed_in": "r²SCAN+rVV10", "starting_structure": "a measured one from the Crystallography Open Database"}, "ground_state": {"method": "r²SCAN+rVV10", "program": "dft", "energy_above_hull_meV_per_atom": 165, "magnetic_order": "none"}, "notes_on_the_results": {"notes": ["By Löwdin's projections, Cl's p orbital along the axis of Vzz holds 1.79 electrons, and the two across it 1.96 each on average. These counts move charge from anions to cations, so they compare only between sites with like neighbours, and to about 0.03 electron. In our tests an imbalance of under 0.2 electron followed the gradient poorly.", "Where the asymmetry is near 1, Vzz's sign and axis say little.", "The remaining notes are on the crystal's structure and ground state.", "Its volume ends 6% smaller than in the measured structure from which it began. The calculation leaves out thermal and zero-point expansion."]}, "run_times": {"this_property": ["r²SCAN+rVV10 single point with electric field gradients (76 atoms, 60 k-points): 38 s on 16 vCPUs (AMD EPYC).", "r²SCAN+rVV10 single point (76 atoms, 60 k-points): 59 s on 16 vCPUs (AMD EPYC).", "Together these used 26 vCPU-minutes."]}}